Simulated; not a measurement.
{"formula": "La2FeCoGe2C", "space_group": "Cm", "property": "electric field gradients and quadrupole couplings", "method": {"name": "r²SCAN", "program": "dft", "known_error": "In our tests on 74 crystals, none a known magnet or with a U, 83 quadrupole couplings lay typically 10% from the measured ones, but small ones can be far off, and in four salts with nearly degenerate d orbitals Fe's Mössbauer splittings were mostly 1.6 to 3 times too large."}, "notes": ["The gradients are for atoms at rest. Vzz is the tensor's principal value of largest size. A coupling is the size of eQVzz/h, for the isotope's tabulated quadrupole moment Q (Stone, IAEA, INDC(NDS)-0833, 2021). A site's number counts its element's sites in the structure's order.", "The gradients are those of the magnetic state, whose order, uneven filling of the orbitals or slight distortion can give a site a gradient or an asymmetry that the structure's symmetry forbids. Where it makes a site's atoms differ, the largest is given. An NQR line leaves out the hyperfine field of that order, which would split it.", "The remaining notes are on the crystal's structure and ground state.", "r²SCAN puts the magnetic metals Cr, Fe and Co too low in energy beside many of their compounds, so one that has been made can seem unstable, most of all where that element is among its competing phases.", "r²SCAN can give a metal moments that are too large, or that the real one lacks, and can choose the wrong order."], "caution": "Some of these results are doubtful; see the notes after them.", "values": {"sites": {"La1": {"Vzz_1e21_V_per_m2": -4.97, "asymmetry": 0.57, "isotope": "139La", "quadrupole_coupling_size_MHz": 24.8, "highest_NQR_line_MHz": 5.13}, "La2": {"Vzz_1e21_V_per_m2": -5.36, "asymmetry": 0.9, "isotope": "139La", "quadrupole_coupling_size_MHz": 26.7, "highest_NQR_line_MHz": 5.23}, "Fe": {"Vzz_1e21_V_per_m2": -2.84, "asymmetry": 0.5}, "Co": {"Vzz_1e21_V_per_m2": 1.88, "asymmetry": 0.83, "Vzz_axis": "at 35° to its shortest bond (to C)", "isotope": "59Co", "quadrupole_coupling_size_MHz": 19.1, "highest_NQR_line_MHz": 3.79}, "Ge1": {"Vzz_1e21_V_per_m2": 9.46, "asymmetry": 0.23, "isotope": "73Ge", "quadrupole_coupling_size_MHz": 44.8, "highest_NQR_line_MHz": 7.44}, "Ge2": {"Vzz_1e21_V_per_m2": 8.06, "asymmetry": 0.6, "isotope": "73Ge", "quadrupole_coupling_size_MHz": 38.2, "highest_NQR_line_MHz": 6.18}, "C": {"Vzz_1e21_V_per_m2": -2.67, "asymmetry": 0.13}}}, "structure": {"cell": {"a": 11.26, "b": 4.095, "c": 7.203, "beta": 127.57}, "sites": [["La", "2a", 0, 0, 0], ["La", "2a", 0.1075, 0, 0.5939], ["Fe", "2a", 0.369, 0, 0.2217], ["Co", "2a", 0.7361, 0, 0.3734], ["Ge", "2a", 0.3672, 0, 0.5533], ["Ge", "2a", 0.7378, 0, 0.0388], ["C", "2a", 0.5525, 0, 0.2969]], "relaxed_in": "r²SCAN", "starting_structure": "a calculated one from the Open Quantum Materials Database"}, "ground_state": {"method": "r²SCAN", "program": "dft", "energy_above_hull_meV_per_atom": 50, "magnetic_order": "antiferromagnetic"}, "notes_on_the_results": {"notes": ["By Löwdin's projections, Co's d orbitals hold 7.78 electrons, and dxy + dx²−y² − (dxz + dyz)/2 − dz² is +0.18, with z along the axis of Vzz. These counts move charge from anions to cations, so they compare only between sites with like neighbours, and to about 0.03 electron. A positive imbalance makes Vzz more positive, but uneven p orbitals, which aren't counted, often outweigh it.", "At La1, La2, Fe, Ge1, Ge2 and C, a coarser mesh of k-points may change the gradient by up to a quarter, or by 0.04 × 10²¹ V/m² where it is small.", "Where the asymmetry is near 1, Vzz's sign and axis say little.", "The remaining notes are on the crystal's structure and ground state.", "In its magnetic order, a distortion strains the crystal by up to 0.6% and shifts atoms by up to 0.04 Å, which is averaged out in the structure that is given."]}, "run_times": {"this_property": ["r²SCAN single point with electric field gradients, 2 runs (14 atoms, spin-polarised): 2.6 min (330 k-points) and 6.9 min (784 k-points) on 16 vCPUs.", "r²SCAN single point (14 atoms, 360 k-points, spin-polarised): 2.6 min on 16 vCPUs (AMD EPYC).", "Together these used 3.2 vCPU-hours."]}}